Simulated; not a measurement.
{"formula": "NaScW2O8", "space_group": "P2/c", "property": "Bader charges", "method": {"name": "r²SCAN, with Bader's analysis of the density", "program": "our DFT code", "known_error": "In our tests on over 100 crystals, our DFT code's and VASP's mean charges of an element differed by 0.01 e in the median, and by about 0.3 e at most, in perchlorates, where our DFT code's match a calculation with all the electrons."}, "notes": ["Sites are numbered by element in the order of the structure's list, and are given only where an element's atoms differ by 0.05 e or more.", "A Bader charge is not an oxidation state: in a salt it's usually smaller, and in an alloy it also counts how the atoms share the space.", "Our own script averages the atoms' charges, and gives any maximum of the density on a bond between two like atoms of a non-metal or metalloid to those atoms.", "The values leave out spin–orbit coupling.", "The remaining notes are on the crystal's structure and ground state.", "In a wide-gap oxide of Ti, V, Nb, Ta, Mo or W, the gap in r²SCAN is typically 0 to 15% below the measured edge of absorption, by our tests."], "caution": "The crystal's structure or ground state is in some doubt; see the notes after the results.", "structure": {"cell": {"a": 10.032, "b": 5.785, "c": 5.015, "beta": 91}, "sites": [["Na", "2e", 0, 0.1875, 0.25], ["Sc", "2f", 0.5, 0.1829, 0.25], ["W", "4g", 0.2569, 0.3186, 0.75], ["O", "4g", 0.1422, 0.125, 0.62], ["O", "4g", 0.1666, 0.4077, 0.0553], ["O", "4g", 0.3692, 0.3862, 0.4457], ["O", "4g", 0.3855, 0.1244, 0.9009]], "relaxed_in": "r²SCAN", "starting_structure": "a calculated one from the Materials Project"}, "values": {"mean_charges_e": {"Na": 0.9, "Sc": 2.15, "W": 3.1, "O": -1.16}, "charges_of_unlike_sites_e": {"O1": -0.99, "O2": -1.15, "O3": -1.26, "O4": -1.22}, "mean_basin_volumes_Å3": {"Na": 8.1, "Sc": 8.5, "W": 9.0, "O": 13.8}}, "ground_state": {"method": "r²SCAN", "program": "our DFT code", "energy_above_hull_meV_per_atom": 7, "magnetic_order": "none"}, "notes_on_the_results": {"notes": ["The remaining notes are on the crystal's structure and ground state.", "The crystal lies 7 meV per atom above another structure of this formula, one built by analogy with a form of LiScW₂O₈, in space group C2/c."]}, "run_times": {"this_property": ["Our DFT code, r²SCAN single point with Bader charges (24 atoms, 140 k-points): 23 s on 16 vCPUs (Intel Xeon)."]}}